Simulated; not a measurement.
{"formula": "ScMgPt2Al2", "space_group": "P-3m1", "property": "Bader charges", "method": {"name": "r²SCAN, with Bader's analysis of the density", "program": "our DFT code", "known_error": "In our tests on over 100 crystals, our DFT code's and VASP's mean charges of an element differed by 0.01 e in the median, and by about 0.3 e at most, in perchlorates, where our DFT code's match a calculation with all the electrons."}, "notes": ["A Bader charge is not an oxidation state: in a salt it's usually smaller, and in an alloy it also counts how the atoms share the space.", "Our own script averages the atoms' charges, and gives any maximum of the density on a bond between two like atoms of a non-metal or metalloid to those atoms.", "Electrons between the atoms, as in an electride, count as an atom's unless the density has a maximum there.", "The values leave out spin–orbit coupling."], "structure": {"cell": {"a": 4.383, "c": 5.995}, "sites": [["Sc", "1a", 0, 0, 0], ["Mg", "1b", 0, 0, 0.5], ["Pt", "2d", "1/3", "2/3", 0.2581], ["Al", "2d", "1/3", "2/3", 0.7215]], "relaxed_in": "r²SCAN", "starting_structure": "a calculated one from the Alexandria database"}, "values": {"mean_charges_e": {"Sc": 1.62, "Mg": 1.61, "Pt": -3.24, "Al": 1.62}, "mean_basin_volumes_Å3": {"Sc": 10.8, "Mg": 5.4, "Pt": 33.4, "Al": 8.3}}, "ground_state": {"method": "r²SCAN", "program": "our DFT code", "energy_above_hull_meV_per_atom": 65, "magnetic_order": "none"}, "run_times": {"this_property": ["Our DFT code, r²SCAN single point with Bader charges (6 atoms, 972 k-points): 20 s on 4 vCPUs (Intel Xeon)."]}}